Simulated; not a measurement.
{"step": "Ru(CH3C(CH)C(CH2)CH3)* → Ru* + CH3C(CH)C(CH2)CH3*", "face": "Ru(10-15)", "about": "Part of a network of reactions for the thermal atomic layer deposition of Ru on itself. The slab was cut from the crystal at rev-vdW-DF2's lattice (a = 2.711, c = 4.276 Å), and is 7.2 Å thick, with its lowest 50% of atoms held. It has narrow (0001) terraces, between steps of both close-packed sorts. In rev-vdW-DF2's tests of this slab with Cl, CO and an adatom, a finer k-mesh than the energies' moved an energy of adsorption by up to 0.01 eV (0.6%), a wider cell (where the site was the same) by 0.01 eV (0.6%), and more held layers by 0.13 eV (7.0%), where the percentages are of those energies' mean size.", "method": "Plane-wave PAW DFT in our DFT code. rev-vdW-DF2 made the structures and vibrations, from starts that learned potentials proposed, and r²SCAN+rVV10, optB88-vdW and RPBE are single points on those structures. optB88-vdW is close kin to rev-vdW-DF2, so their agreement shows little, and RPBE has no dispersion, so it binds large fragments too weakly. A star marks what is adsorbed. Each fragment is alone in its cell on a clean face, where a film that grows is crowded and rough. Energies are electronic, with no zero-point energy unless they say so. The slab is Ru80, with its lowest 40 atoms held, in a cell of 1.35 nm² by 25 Å, with a dipole correction. Its k-mesh is 2×2 shifted for structures and 3×3 for energies, which are extrapolated from a Gaussian smearing of 0.2 eV. Each energy had a search for lower electronic states. rev-vdW-DF2's also tested for a magnet, and the other methods have spin only where it found one. Wavenumbers are with the slab held still, so by the reduced mass the stretch of a bond to one of its atoms is too low, by up to about half where that atom is much the lighter. Reactants and products are each at their lowest found, and apart, from runs that aren't among those timed here. Atoms count as bonded within 1.22 times the sum of their covalent radii plus 0.1 Å, and hollows of different stacking aren't told apart.", "search": "The learned potential PET-MAD began 32 scans, and refined the lowest, which it also tried at 24 other places. Another learned potential climbed from 32 copies of the lowest tops. DFT tried 4 of the lowest paths, and a lower one may exist. Moves between sites and conformers are taken to be faster than the step. One calculator jumped between all these structures, which is the likely cause of any warning on its trajectory's energy.", "known_errors": ["Against 15 barriers of small molecules on Ru, Rh, Ir and NiAl, derived from measurements (three are those of functionals that match molecular beams, one of them RPBE), the mean absolute error was 0.41 eV (46% of the mean size) in rev-vdW-DF2, 0.50 (55%) in r²SCAN+rVV10, 0.35 (39%) in optB88-vdW and 0.16 (18%) in RPBE. On average rev-vdW-DF2 put the 7 from the gas 0.56 eV (77%) too low, the 5 splittings on the surface 0.29 eV (31%) too low and the 3 recombinations 0.28 eV (22%) too high. In rev-vdW-DF2, 29 differences between them of over 0.2 eV (0.87 on average) were 58% off, and 86% had the right sign. So rev-vdW-DF2 missed our pass mark (0.2 eV and 25%, with differences under 50% off and 85% right in sign). RPBE met it. Trends between faces are barely tested. No measured case had a halogen, a precursor or a large ligand, or was on Mo or a silicide.", "In all 26 whole reactions that were checked against tabulated enthalpies (of metal halides, carbonyls and RuO₄), all four methods put the way from the gaseous precursor to the film too far uphill, by a mean 1.6 to 1.9 eV a molecule (47% to 57% of the mean size). Their spread doesn't show this error, and how it's shared among the steps is unknown.", "A random 162 steps were searched again on PET-MAD alone, about three times as hard and from another seed. In rev-vdW-DF2 its top was over 0.1 eV lower (about 14% of a typical barrier) in 24, and that much higher in 11. Only 10 of the lower ones were converged saddles that lead to the products, and those were at most 0.5 eV lower.", "As a test of the program alone, VASP made r²SCAN+rVV10 single points on the same structures for 1099 steps of smaller fragments without spin. Its barriers differed from our DFT code's by a mean 0.004 eV (0.6% of their mean size), and by at most 0.03."], "outcome": "In DFT a rough band between a minimum of the reactants and one of the products showed no saddle above both, so the top is the highest minimum on it.", "top_above_the_reactants_eV": {"rev-vdW-DF2": 0.65, "r²SCAN+rVV10": 0.8, "optB88-vdW": 0.64, "RPBE": 0.7, "range": "0.16 eV, 23% of their mean size (0.16 eV without RPBE)"}, "reaction_energy_eV": {"rev-vdW-DF2": 0.1, "r²SCAN+rVV10": 0.07, "optB88-vdW": 0.23, "RPBE": 0.35, "range": "0.28 eV, 149% of their mean size (0.16 eV without RPBE)", "signs": "agree"}, "rates": {"about": "By transition-state theory, at kT/h over the highest in free energy of the top and the two sides, with no tunnelling, diffusion or count of equivalent paths. Where two fragments meet, a constant is per site, and is to be multiplied by both coverages. The adsorbate's atoms vibrate harmonically on a rigid slab, with imaginary modes and those under 50 cm⁻¹ raised to that, which understates the entropy of what is loosely bound.", "°C": [200, 300, 400], "forward": {"rev-vdW-DF2_zero_point_change_to_the_top_eV": -0.03, "rev-vdW-DF2_prefactor_over_the_top_at_300_°C_per_s": "4.2e+13", "log10_rate_constant_per_s": {"rev-vdW-DF2": [6.8, 8.1, 9.0], "r²SCAN+rVV10": [5.3, 6.9, 8.0], "optB88-vdW": [7.0, 8.2, 9.1], "RPBE": [6.4, 7.7, 8.7], "range": [1.7, 1.3, 1.1], "range_without_RPBE": [1.7, 1.3, 1.1]}}, "backward": {"rev-vdW-DF2_zero_point_change_to_the_top_eV": 0.07, "rev-vdW-DF2_prefactor_over_the_top_at_300_°C_per_s": "3.9e+13", "log10_rate_constant_per_s": {"rev-vdW-DF2": [6.9, 8.2, 9.0], "r²SCAN+rVV10": [5.0, 6.6, 7.7], "optB88-vdW": [8.4, 9.4, 10.1], "RPBE": [9.1, 10.0, 10.6], "range": [4.1, 3.4, 2.9], "range_without_RPBE": [3.4, 2.8, 2.4]}}}, "in_rev-vdW-DF2": {"apart": {"Ru(CH3C(CH)C(CH2)CH3)*": "Ru to 5 Ru; C to 1 Ru (×4)", "Ru*": "Ru to 5 Ru", "CH3C(CH)C(CH2)CH3*": "C to 3 Ru; H to 1 Ru; C to 1 Ru (×2); C to 2 Ru"}, "along_the_path": {"before": {"eV_against_the_top_on_the_structures_mesh": 0.0, "parting_Ru1–C2_Å": 2.21, "bonded": "Ru to 5 Ru; C to 1 Ru (×3); C to 2 Ru"}, "top": {"eV_against_the_top_on_the_structures_mesh": 0.0, "parting_Ru1–C2_Å": 2.21, "bonded": "Ru to 5 Ru; C to 1 Ru (×3); C to 2 Ru"}, "after": {"eV_against_the_top_on_the_structures_mesh": -0.06, "parting_Ru1–C2_Å": 3.04, "bonded": "Ru to 5 Ru; C to 2 Ru; C to 1 Ru (×3)"}}, "at_the_top": {"bonds_to_the_slab_Å": {"Ru1–Ru(s)": [2.51, 2.52, 2.59, 2.66, 2.81], "C2–Ru(s)": [2.1], "C4–Ru(s)": [2.24], "C9–Ru(s)": [2.42, 2.51], "C10–Ru(s)": [2.11]}, "own_bonds_Å": {"Ru1–C2": 2.21, "C2–C4": 1.47, "C4–C5": 1.52, "C4–C9": 1.46, "C9–C10": 1.45, "C9–C13": 1.52}, "bader_charge_e": -0.49, "bader_charges_e": {"Ru1": 0.09, "C2": -0.35, "C4": -0.1, "C5": 0.02, "C9": -0.11, "C10": -0.18, "C13": 0.02}, "work_function_eV": {"clean": 4.87, "with_it": 4.38}, "d_band_centre_of_the_bonded_atoms_when_clean_eV": -1.44, "largest_move_of_a_slab_atom_Å": 0.11, "wavenumbers_cm-1": "42 70 79 120 145 155 170 177 203 247 303 306 331 376 424 510 533 563 645 700 753 856 898 956 974 991 1001 1059 1148 1168 1249 1314 1348 1358 1388 1419 1421 1436 1438 2866 2904 2906 2936 2974 2979 3011 3017 3021", "structure_Å": "Ru1 0.00 0.00 0.76; C2 -1.46 1.61 1.14; H3 -0.82 2.49 1.34; C4 -2.74 1.74 1.85; C5 -2.88 2.88 2.84; H6 -3.92 3.19 2.98; H7 -2.50 2.56 3.83; H8 -2.30 3.75 2.51; C9 -3.69 0.62 1.95; C10 -3.23 -0.75 1.96; H11 -2.16 -0.92 2.18; H12 -3.89 -1.47 2.45; C13 -5.06 0.87 2.56; H14 -4.98 0.92 3.66; H15 -5.74 0.05 2.30; H16 -5.53 1.81 2.21; Ru(s) 0.79 -0.10 -1.63; Ru(s) -1.59 1.05 -0.88; Ru(s) -1.26 -1.70 -0.85; Ru(s) 2.07 1.37 0.04; Ru(s) 2.39 -1.30 0.03; Ru(s) -3.82 2.09 -0.08; Ru(s) -3.62 -0.64 -0.11"}}, "run_times": ["a search for a fragment's poses with the learned potential PET-MAD (96 atoms): 780 s on 16 vCPUs (AMD EPYC).", "a search for a step's saddles with the learned potential PET-MAD (96 atoms): 2,422 s on 16 vCPUs (Intel Xeon).", "rev-vdW-DF2 search for a saddle and its ends in our DFT code, with the learned potential PET-MAD choosing the steps (96 atoms): 9,912 s on 16 vCPUs (Intel Xeon).", "rev-vdW-DF2 relaxation of a slab in our DFT code (80 atoms): 45 s on 16 vCPUs (AMD EPYC).", "rev-vdW-DF2 single point on a slab in our DFT code, with a search for lower electronic states, 3 runs (80 to 96 atoms): 31 to 836 s each on 16 vCPUs (AMD EPYC, Intel Xeon).", "r²SCAN+rVV10 single point on a slab in our DFT code, with a search for lower electronic states, 2 runs (80 to 96 atoms): 170 to 503 s each on 16 vCPUs (AMD EPYC, Intel Xeon).", "optB88-vdW single point on a slab in our DFT code, with a search for lower electronic states, 2 runs (80 to 96 atoms): 45 to 67 s each on 16 vCPUs (AMD EPYC).", "RPBE single point on a slab in our DFT code, with a search for lower electronic states, 2 runs (80 to 96 atoms): 39 to 257 s each on 16 vCPUs (AMD EPYC, Intel Xeon).", "searches for saddles and their ends with a learned potential, and not DFT (96 atoms): 33 s on one shared H100.", "rev-vdW-DF2 force constants of an adsorbate by finite differences in our DFT code, 3 runs (96 atoms): 705 to 950 s each on 16 vCPUs (AMD EPYC)."]}